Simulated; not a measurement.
{"formula": "Bi2Cu2ZrO4S2", "space_group": "I4/mmm", "property": "relaxed structure and formation energy", "method": {"name": "r²SCAN", "program": "dft", "known_error": "On oxides and halides in our tests, it missed measured formation enthalpies by 0.07 eV per atom and volumes by 1% on average. Its competing phases and elements may have used any of our builds. Put on one zero, their energies agreed within 0.13 meV per atom in nine of ten, but about one magnetic run in fifty ended in another state."}, "notes": ["A learned potential took the relaxation's first steps, and DFT finished it. No distortion of lower symmetry was looked for, except any that an order of spins or orbitals brings, so the crystal may be unstable against one.", "The values with spin–orbit coupling rest on a further run, with no atom moved. All the others leave it out. In our tests on four compounds of Pb, formation energies lay 0.12 eV per atom below measured enthalpies on average without the coupling, and 0.03 below with it.", "The hull is built from a list of measured and predicted phases of these elements, in the same method. Most of those were relaxed by a learned potential and then loosely by DFT, which in a few left the potential's cell as it was.", "In our tests the cohesive energies of 22 transition metals missed by 0.4 eV per atom on average, and a compound carries its elements' errors in proportion.", "Without spin–orbit coupling, which lowers free atoms of Tl, Pb, Bi and Po, the cohesive energy is too high.", "Our list of phases has no other structure of this formula, so none was compared.", "r²SCAN binds monovalent Cu in oxides too weakly against divalent Cu and the metal, by about 0.1 eV for each Cu atom in our test against measurement. So it makes Cu₂O unstable against CuO and Cu, though the real one is stable.", "Its two gaps alone don't show whether spin–orbit coupling has inverted the bands.", "r²SCAN puts Cu's and Ag's filled d levels too high, so such a compound's gap is typically 0.8 to 1.5 eV too narrow, and can close.", "With spin–orbit coupling a gap in r²SCAN is usually too narrow, unless the bands are inverted, so it needn't be nearer the real one than the gap without."], "caution": "Some of these results are doubtful; see the notes after them.", "structure": {"cell": {"a": 3.74, "c": 22.87}, "sites": [["Bi", "4e", 0, 0, 0.3878], ["Cu", "4d", 0, 0.5, 0.25], ["Zr", "2a", 0, 0, 0], ["O", "8g", 0, 0.5, 0.0546], ["S", "4e", 0, 0, 0.1852]], "relaxed_in": "r²SCAN", "before_relaxation": {"source": "a calculated one from the Alexandria database", "space_group": "I4/mmm", "cell": {"a": 3.774, "c": 22.943}, "sites": [["Bi", "4e", 0, 0, 0.3869], ["Cu", "4d", 0, 0.5, 0.25], ["Zr", "2a", 0, 0, 0], ["O", "8g", 0, 0.5, 0.0549], ["S", "4e", 0, 0, 0.1851]]}}, "values": {"formation_energy_eV_per_atom": -1.535, "energy_above_hull_meV_per_atom": 40, "cohesive_energy_eV_per_atom": 4.75, "band_gap_eV": 0.68, "gap_is_direct": false, "least_direct_gap_eV": 0.95, "density_g_per_cm3": 7.94, "volume_Å3_per_atom": 14.54, "magnetic_order": "none", "formation_energy_with_spin_orbit_eV_per_atom": -1.455, "band_gap_with_spin_orbit_eV": 0.39, "least_direct_gap_with_spin_orbit_eV": 0.63, "dimensions_of_bonding": 3, "is_polar": false, "nearest_neighbours_Å": {"Zr–O": 2.25, "Bi–O": 2.29, "Cu–S": 2.39}, "neighbours": {"Bi": "4 O at 2.29 Å and 4 S at 3.13 Å", "Cu": "4 S at 2.39 Å and 4 Cu at 2.64 Å [CuS₄ tetrahedron, angles 103 to 113°]", "Zr": "8 O at 2.25 Å [ZrO₈ cube]", "O": "2 Zr at 2.25 Å and 2 Bi at 2.29 Å", "S": "4 Cu at 2.39 Å and 4 Bi at 3.13 Å"}, "shortest_distances_of_other_pairs_Å": {"Bi–Cu": 3.66, "Bi–Zr": 3.68, "Bi–Bi": 3.74, "Zr–Zr": 3.74}, "lowest_mixture_of_other_formulas": [{"formula": "BiCuOS", "space_group": "P4/nmm", "share_of_atoms": 0.727, "formation_energy_eV_per_atom": -0.763, "structure_is_from": "OQMD"}, {"formula": "ZrO2", "space_group": "P2_1/c", "share_of_atoms": 0.273, "formation_energy_eV_per_atom": -3.742, "structure_is_from": "the Materials Project"}], "energy_above_that_mixture_meV_per_atom": 40}, "notes_on_the_results": {"notes": ["With a gap as narrow as this crystal's, r²SCAN can put the wrong valley lowest, as it does in Ge.", "Through its 4 O and 4 S, Bi shares faces with 4 Bi, edges with 4 Cu and 4 Zr, and corners with 4 Bi and 8 Cu. Through its 4 S, Cu shares edges with 4 Bi and 4 Cu, and corners with 8 Bi and 4 Cu (Cu–S–Cu 103°). Through its 8 O, Zr shares edges with 8 Bi and 4 Zr.", "The strongest bonds, judged by their lengths, form layers, but the longer bonds between those, of which the shortest is Bi–S at 3.13 Å, add up to enough for the network to count as three-dimensional.", "The formation energy is relative to rhombohedral Bi, fcc Cu, ω-Zr (lower in r²SCAN than its usual form), O₂ molecules and orthorhombic S₈.", "No moments survive from a start with parallel spins.", "The band gap is indirect, from a point near k = (0.17, 0.15, 1) to Γ. The least direct gap lies at Γ. Here k is in the reciprocal axes of the conventional cell."]}, "run_times": {"relaxation_and_ground_state": ["The learned potential PET-MAD, first guess at the structure, which DFT may not use (11 atoms): 21 s on 4 vCPUs (AMD EPYC).", "r²SCAN single point, 3 runs (11 atoms): from 8 s (100 k-points) to 14 s (392 k-points) on 4 vCPUs (AMD EPYC), summing to 33 s.", "r²SCAN relaxation (11 atoms, 128 k-points, 7 steps): 17 s on 4 vCPUs (AMD EPYC).", "r²SCAN relaxation (11 atoms, 256 k-points, 2 steps): 7 s on 16 vCPUs (AMD EPYC).", "r²SCAN single point with band energies, 3 runs (11 atoms, 144 k-points): from 11 s (bands at 13 k-points) to 19 s (bands at 92 k-points) on 4 vCPUs (AMD EPYC), summing to 41 s.", "r²SCAN+SOC single point with band energies, 2 runs (11 atoms, 100 k-points): 7 s (bands at 10 k-points) and 9 s (with a search for the band edges over many further k-points) on 16 vCPUs (AMD EPYC).", "Together these used 14 vCPU-minutes."]}}